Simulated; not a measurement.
{"formula": "SrCeP2", "space_group": "R-3m", "property": "Bader charges", "method": {"name": "r²SCAN+rVV10, with Bader's analysis of the density", "program": "our DFT code", "known_error": "In our tests on over 100 crystals, our DFT code's and VASP's mean charges of an element differed by 0.01 e in the median, and by about 0.3 e at most, in perchlorates, where our DFT code's match a calculation with all the electrons."}, "notes": ["A Bader charge is not an oxidation state: in a salt it's usually smaller, and in an alloy it also counts how the atoms share the space.", "Our own script averages the atoms' charges, and gives any maximum of the density on a bond between two like atoms of a non-metal or metalloid to those atoms.", "The remaining notes are on the crystal's structure and ground state.", "r²SCAN leaves the 4f electron of trivalent Ce at the Fermi level, which can make an insulator a metal. A partly filled 4f shell has several states in r²SCAN, and a calculation can end in one that is up to 0.1 eV per atom above the lowest."], "caution": "The crystal's structure or ground state is in some doubt; see the notes after the results.", "values": {"mean_charges_e": {"Sr": 1.43, "Ce": 1.73, "P": -1.58}, "mean_basin_volumes_Å3": {"Sr": 19.4, "Ce": 20.0, "P": 33.2}}, "structure": {"cell": {"a": 4.206, "c": 20.731}, "sites": [["Sr", "3a", 0, 0, 0], ["Ce", "3b", 0, 0, 0.5], ["P", "6c", 0, 0, 0.2394]], "relaxed_in": "r²SCAN+rVV10", "starting_structure": "a calculated one from the Alexandria database"}, "ground_state": {"method": "r²SCAN+rVV10", "program": "our DFT code", "energy_above_hull_meV_per_atom": 0, "magnetic_order": "none"}, "notes_on_the_results": {"notes": ["The remaining notes are on the crystal's structure and ground state.", "At its size, the gap in r²SCAN+rVV10 is typically 20 to 40% too narrow, by our tests, and can be under half the real one.", "Its Ce comes out tetravalent, with no moment, which is doubtful in a compound without N, O, F or Cl: in our tests Ce was trivalent in all 30 such compounds that had a gap and a measured structure, though most of their formulas ask for that. So the real crystal, if it exists, may have moments on Ce, and then a narrower gap or none, whatever the method's usual error."]}, "run_times": {"this_property": ["Our DFT code, r²SCAN+rVV10 single point with Bader charges (4 atoms, 392 k-points): 18 s on 4 vCPUs (Intel Xeon)."]}}